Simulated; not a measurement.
{"step": "CNH* → NH* + C*", "face": "Cu(111)", "about": "Part of a network of reactions for the thermal atomic layer deposition of Cu on itself. The slab was cut from the crystal at rev-vdW-DF2's lattice (a = 3.608 Å), and is 6.2 Å thick, with its lowest 50% of atoms held. In rev-vdW-DF2's tests of this slab with Cl, CO and an adatom, a finer k-mesh than the energies' moved an energy of adsorption by up to 0.02 eV (1.4%), a wider cell (where the site was the same) by 0.03 eV (2.2%), and more held layers by 0.04 eV (3.0%), where the percentages are of those energies' mean size.", "method": "Plane-wave PAW DFT in our DFT code. rev-vdW-DF2 made the structures and vibrations, from starts that learned potentials proposed, and r²SCAN+rVV10, optB88-vdW and RPBE are single points on those structures. optB88-vdW is close kin to rev-vdW-DF2, so their agreement shows little, and RPBE has no dispersion, so it binds large fragments too weakly. A star marks what is adsorbed. Each fragment is alone in its cell on a clean face, where a film that grows is crowded and rough. Energies are electronic, with no zero-point energy unless they say so. The slab is Cu64, with its lowest 32 atoms held, in a cell of 0.90 nm² by 22.5 Å, with a dipole correction. Its k-mesh is 2×2 shifted for structures and 4×4 shifted for energies, which are extrapolated from a Gaussian smearing of 0.2 eV. Each energy had a search for lower electronic states. rev-vdW-DF2's also tested for a magnet, and the other methods have spin only where it found one. Wavenumbers are with the slab held still, so by the reduced mass the stretch of a bond to one of its atoms is too low, by up to about half where that atom is much the lighter. Reactants and products are each at their lowest found, and apart, from runs that aren't among those timed here. Atoms count as bonded within 1.22 times the sum of their covalent radii plus 0.1 Å, and hollows of different stacking aren't told apart.", "search": "The learned potential PET-MAD began 18 scans and 40 guesses with the bonds half made, and refined the lowest, which it also tried at 24 other places. Another learned potential climbed from 32 copies of the lowest tops. DFT tried 3 of the lowest paths, and a lower one may exist. Moves between sites and conformers are taken to be faster than the step. One calculator jumped between all these structures, which is the likely cause of any warning on its trajectory's energy.", "known_errors": ["Against 15 barriers of small molecules on Ru, Rh, Ir and NiAl, derived from measurements (three are those of functionals that match molecular beams, one of them RPBE), the mean absolute error was 0.41 eV (46% of the mean size) in rev-vdW-DF2, 0.50 (55%) in r²SCAN+rVV10, 0.35 (39%) in optB88-vdW and 0.16 (18%) in RPBE. On average rev-vdW-DF2 put the 7 from the gas 0.56 eV (77%) too low, the 5 splittings on the surface 0.29 eV (31%) too low and the 3 recombinations 0.28 eV (22%) too high. In rev-vdW-DF2, 29 differences between them of over 0.2 eV (0.87 on average) were 58% off, and 86% had the right sign. So rev-vdW-DF2 missed our pass mark (0.2 eV and 25%, with differences under 50% off and 85% right in sign). RPBE met it. Trends between faces are barely tested. No measured case had a halogen, a precursor or a large ligand, or was on Mo or a silicide.", "A random 162 steps were searched again on PET-MAD alone, about three times as hard and from another seed. In rev-vdW-DF2 its top was over 0.1 eV lower (about 14% of a typical barrier) in 24, and that much higher in 11. Only 10 of the lower ones were converged saddles that lead to the products, and those were at most 0.5 eV lower.", "As a test of the program alone, VASP made r²SCAN+rVV10 single points on the same structures for 1099 steps of smaller fragments without spin. Its barriers differed from our DFT code's by a mean 0.004 eV (0.6% of their mean size), and by at most 0.03."], "outcome": "The top is a saddle that was converged on DFT's forces, with a negative curvature along its mode. DFT relaxations from its two sides gave the structures before and after it. Those could stop at 0.05 eV/Å, so either may be a shelf and no true minimum.", "top_above_the_reactants_eV": {"rev-vdW-DF2": 2.65, "r²SCAN+rVV10": 2.5, "optB88-vdW": 2.7, "RPBE": 2.98, "range": "0.48 eV, 18% of their mean size (0.20 eV without RPBE)"}, "reaction_energy_eV": {"rev-vdW-DF2": 1.9, "r²SCAN+rVV10": 1.65, "optB88-vdW": 1.94, "RPBE": 2.21, "range": "0.56 eV, 29% of their mean size (0.29 eV without RPBE)", "signs": "agree"}, "rates": {"about": "By transition-state theory, at kT/h over the highest in free energy of the top and the two sides, with no tunnelling, diffusion or count of equivalent paths. Where two fragments meet, a constant is per site, and is to be multiplied by both coverages. The adsorbate's atoms vibrate harmonically on a rigid slab, with imaginary modes and those under 50 cm⁻¹ raised to that, which understates the entropy of what is loosely bound.", "°C": [200, 300, 400], "forward": {"rev-vdW-DF2_zero_point_change_to_the_top_eV": 0.0, "rev-vdW-DF2_prefactor_over_the_top_at_300_°C_per_s": "2.7e+11", "log10_rate_constant_per_s": {"rev-vdW-DF2": [-16.7, -11.9, -8.4], "r²SCAN+rVV10": [-15.1, -10.5, -7.3], "optB88-vdW": [-17.2, -12.3, -8.8], "RPBE": [-20.2, -14.8, -10.9], "range": [5.1, 4.3, 3.6], "range_without_RPBE": [2.1, 1.8, 1.5]}}, "backward": {"rev-vdW-DF2_zero_point_change_to_the_top_eV": -0.03, "rev-vdW-DF2_prefactor_over_the_top_at_300_°C_per_s": "1.0e+13", "log10_rate_constant_per_s": {"rev-vdW-DF2": [5.3, 6.7, 7.7], "r²SCAN+rVV10": [4.2, 5.8, 6.9], "optB88-vdW": [5.2, 6.6, 7.6], "RPBE": [5.0, 6.5, 7.5], "range": [1.1, 0.9, 0.8], "range_without_RPBE": [1.1, 0.9, 0.8]}}}, "in_rev-vdW-DF2": {"apart": {"CNH*": "C to 3 Cu", "C*": "C to 3 Cu", "NH*": "N to 3 Cu"}, "along_the_path": {"before": {"eV_against_the_top_on_the_structures_mesh": -2.73, "parting_C1–N2_Å": 1.22, "bonded": "C to 3 Cu"}, "top": {"eV_against_the_top_on_the_structures_mesh": 0.0, "parting_C1–N2_Å": 2.12, "bonded": "C to 3 Cu; N to 3 Cu"}, "after": {"eV_against_the_top_on_the_structures_mesh": -0.74, "parting_C1–N2_Å": 3.6, "bonded": "C to 4 Cu; N to 3 Cu"}}, "at_the_top": {"bonds_to_the_slab_Å": {"C1–Cu(s)": [1.85, 1.88, 1.96], "N2–Cu(s)": [1.91, 1.94, 1.99]}, "own_bonds_Å": {"N2–H3": 1.02}, "bader_charge_e": -1.1, "bader_charges_e": {"C1": -0.49, "N2": -1.0, "H3": 0.39}, "work_function_eV": {"clean": 5.02, "with_it": 4.9}, "d_band_centre_of_the_bonded_atoms_when_clean_eV": -2.44, "largest_move_of_a_slab_atom_Å": 0.31, "wavenumbers_cm-1": "283i 280 402 436 448 530 648 807 3388", "structure_Å": "C1 0.00 0.00 1.08; N2 -1.14 1.78 1.21; H3 -1.23 1.71 2.23; Cu(s) 0.00 -1.71 0.13; Cu(s) -1.51 0.30 0.01; Cu(s) 1.43 0.52 0.03; Cu(s) -2.55 2.67 0.13; Cu(s) 0.12 2.73 0.14"}}, "run_times": ["a search for a fragment's poses with the learned potential PET-MAD (67 atoms): 124 s on 16 vCPUs (AMD EPYC).", "a search for a step's saddles with the learned potential PET-MAD (67 atoms): 419 s on 16 vCPUs (AMD EPYC).", "rev-vdW-DF2 search for a saddle and its ends in our DFT code, with the learned potential PET-MAD choosing the steps (67 atoms): 1,540 s on 16 vCPUs (Intel Xeon).", "rev-vdW-DF2 relaxation of a slab in our DFT code (64 atoms): 33 s on 16 vCPUs (AMD EPYC).", "rev-vdW-DF2 single point on a slab in our DFT code, with a search for lower electronic states, 3 runs (64 to 67 atoms): 61 to 443 s each on 16 vCPUs (AMD EPYC, Intel Xeon).", "r²SCAN+rVV10 single point on a slab in our DFT code, with a search for lower electronic states, 2 runs (64 to 67 atoms): 156 to 207 s each on 16 vCPUs (AMD EPYC).", "optB88-vdW single point on a slab in our DFT code, with a search for lower electronic states, 2 runs (64 to 67 atoms): 51 to 61 s each on 16 vCPUs (AMD EPYC).", "RPBE single point on a slab in our DFT code, with a search for lower electronic states, 2 runs (64 to 67 atoms): 42 to 131 s each on 16 vCPUs (AMD EPYC, Intel Xeon).", "searches for saddles and their ends with a learned potential, and not DFT (67 atoms): 39 s on one shared H100.", "rev-vdW-DF2 force constants of an adsorbate by finite differences in our DFT code (67 atoms): 312 s on 16 vCPUs (Intel Xeon)."]}